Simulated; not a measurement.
{"formula": "CuMgP2O7", "space_group": "P2_1/c", "property": "Bader charges", "method": {"name": "r²SCAN+U (U = 3 eV on Cu), with Bader's analysis of the density", "program": "our DFT code", "known_error": "In our tests on over 100 crystals, our DFT code's and VASP's mean charges of an element differed by 0.01 e in the median, and by about 0.3 e at most, in perchlorates, where our DFT code's match a calculation with all the electrons."}, "notes": ["Sites are numbered by element in the order of the structure's list, and are given only where an element's atoms differ by 0.05 e or more.", "A Bader charge is not an oxidation state: in a salt it's usually smaller, and in an alloy it also counts how the atoms share the space.", "Our own script averages the atoms' charges, and gives any maximum of the density on a bond between two like atoms of a non-metal or metalloid to those atoms.", "The remaining notes are on the crystal's structure and ground state.", "In our tests on ten oxides and oxychlorides of divalent Cu, the gap in r²SCAN with a U missed measured ones by 0.4 eV on average, and was from 1.0 too narrow to 0.4 too wide.", "r²SCAN+U can choose the wrong magnetic order, or give one to a crystal that really has none."], "values": {"mean_charges_e": {"Cu": 1.34, "Mg": 1.79, "P": 3.9, "O": -1.56}, "charges_of_unlike_sites_e": {"O1": -1.52, "O2": -1.59, "O3": -1.54, "O4": -1.62, "O5": -1.53, "O6": -1.52, "O7": -1.62}, "mean_basin_volumes_Å3": {"Cu": 10.2, "Mg": 4.8, "P": 2.7, "O": 14.0}}, "structure": {"cell": {"a": 6.89, "b": 8.227, "c": 9.044, "beta": 112.56}, "sites": [["Cu", "4e", 0.2129, 0.0586, 0.3398], ["Mg", "4e", 0.2633, 0.0686, 0.8912], ["P", "4e", 0.0432, 0.7248, 0.9722], ["P", "4e", 0.4467, 0.7297, 0.2617], ["O", "4e", -0.0044, 0.5887, 0.8474], ["O", "4e", 0.0735, 0.6122, 0.4086], ["O", "4e", 0.1213, 0.2341, 0.4523], ["O", "4e", 0.2549, 0.6634, 0.1083], ["O", "4e", 0.3723, 0.2402, 0.2973], ["O", "4e", 0.3945, 0.6083, 0.813], ["O", "4e", 0.4843, 0.5966, 0.3855]], "relaxed_in": "r²SCAN+U (U = 3 eV on Cu)", "starting_structure": "a calculated one from the Alexandria database"}, "ground_state": {"method": "r²SCAN+U", "program": "our DFT code", "energy_above_hull_meV_per_atom": 0, "magnetic_order": "antiferromagnetic"}, "run_times": {"this_property": ["Our DFT code, r²SCAN+U single point with Bader charges (44 atoms, 90 k-points, spin-polarised): 3.0 min on 16 vCPUs (AMD EPYC)."]}}